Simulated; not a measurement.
{"what": "Decomposition of RhF3 in the gas", "formula": "RhF3", "about": "The first step by which one uncharged molecule falls into two, in the gas, which competes with atomic layer deposition. Routes of several steps, chains of radicals, reactions between molecules and those on surfaces weren't searched, and any of them can be far faster. The molecule is a precursor, a co-reactant or a possible by-product of a cycle that deposits a conductor, and may never have been made. Formulas show which atoms are joined, and no multiple bonds.", "method": {"program": "The DFT code, in Gaussian basis sets, with all electrons and scalar relativity (X2C), but for the values that are marked as in plane waves.", "search": "The learned potential OrbMol-v2 searched each species' shapes, conformers and spins. It also ranked the breaking of every bond outside a ring, and the usual eliminations, in which an atom or group moves through a ring of up to six to another that then leaves. It sought the saddles of up to six with low products. DFT followed the loss of each ligand from a metal, and what the potential found likeliest of the rest. Retro-ene steps, those that break two bonds of a ring, and most within one alkyl group weren't searched.", "structures": "The lowest few forms of each low spin, and the saddles, were relaxed in PBE0-D3(BJ), which also gave the harmonic vibrations. That used x2c-TZVPPall on C and H, and the energies' basis on other atoms.", "energies": "Single points on those structures, each with a search for lower electronic states, in x2c-TZVPPall (quadruple zeta from K on) with added diffuse functions, and with no counterpoise correction. Open shells are unrestricted, and so is a singlet where that lowers it. Each species has the spin that is lowest in ωB97M-V, which is the main method, and a saddle has the molecule's. ωB97M(2) is a double hybrid, which can fail badly for a partly filled d shell.", "CCSD(T)": "On restricted Hartree–Fock orbitals, in x2c-TZVPPall, plus MP2's change on going to x2c-QZVPPall with added diffuse functions. Hf to Hg instead have cc-pwCVTZ-PP and cc-pwCVQZ-PP, with core potentials. The valence is correlated, with any shells just under it. It isn't extrapolated to a complete basis.", "plane_waves": "Four functionals that are used on metals' surfaces are shown for comparison, and enter no rate. They are PAW single points on the same structures and spins, with 10 Å or more between periodic images, and cutoffs centred on 510 or 570 eV. RPBE has no dispersion, and optB88-vdW is close kin to rev-vdW-DF2, so their agreement shows little.", "thermal_terms": "An ideal gas of rigid rotors with unscaled harmonic vibrations, in one conformer. The entropy of modes under about 100 cm⁻¹ is damped by Grimme's formula. All the methods share these terms, and the spin–orbit shift.", "charges_and_bond_orders": "Intrinsic charges come from the DFT code's own form of intrinsic atomic orbitals, and bond orders are Wiberg–Mayer indices in similar orbitals.", "rates": "A channel with a saddle has transition-state theory's rate, with no tunnelling. One without is a rough ceiling, as no path was calculated: the equilibrium constant, times the rate at which its products would rejoin at every collision of hard spheres 5 Å across. That ceiling and kT/h cap every channel. A barrier to rejoining, a change of spin or the need to line up can make the real rate lower by powers of ten. Each is then slowed to 100 Pa of N2 by Lindemann and Hinshelwood's formula, with strong collisions and harmonic states. They're forward rates alone, and an error of 10 kJ/mol changes one 8-fold at 300 °C. The shared entropies' error can be tenfold too, and isn't in the spread."}, "check_against_measurements": "On 30 measured transition metals' bond enthalpies (nearly all to F, Cl or methyl, and none of them to Zr or Hf), ωB97M-V is off by a mean of 18 kJ/mol (4.8%), and passes the marks that were set beforehand. Those had too few cases like this molecule's fastest channel to check it. Against 5 measured rates of silanes' and aluminium alkyls' eliminations at high pressure, the rates were off by a mean factor of 18.1 in ωB97M-V, 19.8 in PBE0-D3(BJ) and 86.0 in r²SCAN-D4. As free-energy barriers, in ωB97M-V, 8 differences between them of over 0.2 eV (0.68 on average) were 29% off, and 100% had the right sign. So ωB97M-V missed our pass mark (tenfold, with differences under 50% off and 85% right in sign). No transition metal's rate was checked, nor the slowing at low pressure.", "searched": {"starts_of_the_molecule": 66, "channels_ranked_by_the_learned_potential": 2, "saddles_sought": 0, "saddles_that_it_found": 0}, "doubts": ["Some of these results are doubtful; see the notes after them."], "channels": [{"reaction": "RhF3 → RhF2 + F", "how": "a ligand leaves the metal", "products_less_the_molecule": {"enthalpy_at_298_K_kJ_per_mol": {"ωB97M-V": 234.0, "PBE0-D3(BJ)": 245.6, "r²SCAN-D4": 299.4, "ωB97M(2)": 247.5, "CCSD(T)": 238.8}, "agreement": "They agree on its sign, and span 65 kJ/mol, or 28% of ωB97M-V's.", "the_same_in_plane_waves": {"rev-vdW-DF2": 321.4, "r²SCAN+rVV10": 305.3, "optB88-vdW": 315.2, "RPBE": 283.1}, "spin–orbit_shift_within_those_kJ_per_mol (self-consistent two-component PBE0's)": -0.6, "PBE0-D3(BJ)_entropy_at_298_K_and_1_bar_J_per_mol_K": 113}, "ceiling_on_the_forward_rate_at_300_°C": {"log10_per_s_in_100_Pa_of_N2": {"ωB97M-V": -8.8, "PBE0-D3(BJ)": -9.8, "r²SCAN-D4": -14.3, "ωB97M(2)": -10.0, "CCSD(T)": -9.2}, "in_ωB97M-V": {"at_high_pressure": {"log10_per_s": -5.4, "Arrhenius_energy_kJ_per_mol": 233, "log10_of_the_prefactor_per_s": 15.8}, "log10_of_the_share_of_10_Pa_of_this_reactant_that_this_step_alone_would_split_at_equilibrium": -5.7}}}], "these_channels_together": {"conditions": "10 Pa of the vapour in 100 Pa of N2. In ωB97M-V at 300 °C the fastest is RhF3 → RhF2 + F, which has only a ceiling. It's for single molecules, with no oligomer counted.", "fastest_of_them_at_300_°C": "the same in every method", "log10_of_the_ceiling_on_the_forward_rate_per_s": {"100 °C": {"ωB97M-V": -19.6, "PBE0-D3(BJ)": -21.2, "r²SCAN-D4": -28.3, "ωB97M(2)": -21.4, "CCSD(T)": -20.2}, "200 °C": {"ωB97M-V": -13.1, "PBE0-D3(BJ)": -14.2, "r²SCAN-D4": -19.8, "ωB97M(2)": -14.4, "CCSD(T)": -13.5}, "300 °C": {"ωB97M-V": -8.8, "PBE0-D3(BJ)": -9.8, "r²SCAN-D4": -14.3, "ωB97M(2)": -10.0, "CCSD(T)": -9.2}, "400 °C": {"ωB97M-V": -5.9, "PBE0-D3(BJ)": -6.8, "r²SCAN-D4": -10.5, "ωB97M(2)": -6.9, "CCSD(T)": -6.3}}, "spread_across_methods_in_powers_of_ten": {"100 °C": 8.7, "200 °C": 6.7, "300 °C": 5.5, "400 °C": 4.6}, "°C_at_which_the_ceiling_on_the_forward_rate_reaches_0.01_per_s": {"ωB97M-V": 615, "PBE0-D3(BJ)": 660, "r²SCAN-D4": "over 800", "ωB97M(2)": 670, "CCSD(T)": 635}, "°C_at_which_RhF3 → RhF2 + F_alone_would_split_1%_of_10_Pa_of_its_reactant_at_equilibrium": {"ωB97M-V": 600, "PBE0-D3(BJ)": 645, "r²SCAN-D4": "over 800", "ωB97M(2)": 650, "CCSD(T)": 620}}, "species": [{"species": "RhF3", "spin_in_ωB97M-V": "triplet", "spins_relaxed_in_DFT": ["singlet", "triplet", "quintet"], "other_low_spins'_electronic_energies_over_it_kJ_per_mol": {"broken-symmetry singlet": {"ωB97M-V": 34.6, "PBE0-D3(BJ)": 34.7, "r²SCAN-D4": 35.4, "ωB97M(2)": 35.2}}, "in_PBE0-D3(BJ)": {"ligands": [{"ligand": "F", "count": 2, "distances_Å": {"Rh–F": [1.81]}, "summed_bond_order": 0.74, "intrinsic_charge_e": -0.48}, {"ligand": "F", "count": 1, "distances_Å": {"Rh–F": [1.845]}, "summed_bond_order": 0.76, "intrinsic_charge_e": -0.47}], "centre's_charge_e": {"intrinsic": 1.44, "Bader": 1.58}, "dipole_moment_D": 2.39, "highest_filled_level_eV": -9.05, "orbital_gap_eV": 3.88, "zero_point_energy_kJ_per_mol": 15.4, "entropy_at_298_K_J_per_mol_K": 317, "atoms_Å": "Rh 0.000 0.000 0.000; F -0.374 1.532 0.889; F -0.058 -1.390 -1.158; F 1.509 -0.494 0.939"}}, {"species": "RhF2", "spin_in_ωB97M-V": "quartet", "spins_relaxed_in_DFT": ["doublet", "quartet"], "other_low_spins'_electronic_energies_over_it_kJ_per_mol": {"broken-symmetry doublet": {"ωB97M-V": 46.7, "PBE0-D3(BJ)": 38.5, "r²SCAN-D4": 21.8, "ωB97M(2)": 49.8}}, "in_PBE0-D3(BJ)": {"ligands": [{"ligand": "F", "count": 2, "distances_Å": {"Rh–F": [1.837]}, "summed_bond_order": 0.71, "intrinsic_charge_e": -0.56}], "centre's_charge_e": {"intrinsic": 1.11, "Bader": 1.21}, "atoms_Å": "Rh 0.000 0.000 0.000; F 0.336 1.592 0.855; F -0.336 -1.592 -0.855"}}, {"species": "F", "spin_in_ωB97M-V": "doublet"}], "relaxed_again_in_plane_waves": {"method": "From the same search, relaxed in rev-vdW-DF2 with the spin held, and with vibrations by finite differences. Its entropy is harmonic, at 1 bar, with softer modes raised to 50 cm⁻¹.", "species": [{"species": "RhF3", "in_rev-vdW-DF2": {"spin": "triplet", "entropy_at_298_K_J_per_mol_K": 319, "wavenumbers_cm⁻¹_(imaginary_as_negative)": "147 176 192 593 639 693"}, "other_low_spins'_electronic_energies_over_it_kJ_per_mol": {"singlet": {"rev-vdW-DF2": 33.2, "optB88-vdW": 35.4, "RPBE": 37.5}}, "the_singlet_was_relaxed_as_a_closed_shell_and_its_energy_has_opposed_spins_in": ["r²SCAN+rVV10", "optB88-vdW", "RPBE"]}]}, "notes_on_the_results": {"doubts": ["The DFT code warned of RhF3 in CCSD(T) (reference not lowest), so that method's value is less sure.", "The DFT code warned of RhF2 in r²SCAN-D4 (unstable start), so that method's value is less sure.", "The DFT code warned of RhF2 in CCSD(T) (reference not lowest), so that method's value is less sure."]}, "run_times": ["search over shapes, conformers and spins, with the learned potential OrbMol-v2, 2 runs (3 to 4 atoms): 16 to 29 s each on 4 vCPUs (AMD EPYC).", "rev-vdW-DF2 relaxations and vibrations in plane waves, in the DFT code (4 atoms): 1,925 s on 8 vCPUs (AMD EPYC).", "single points in four functionals in plane waves, in the DFT code, 6 runs (1 to 4 atoms): 52 to 485 s each on 8 vCPUs (AMD EPYC, Intel Xeon).", "PBE0-D3(BJ) relaxations and vibrations, in the DFT code, 3 runs (1 to 4 atoms): 5 to 1,692 s each on 4 vCPUs (AMD EPYC).", "single points in four functionals, with PBE0's charges and bond orders, in the DFT code, 5 runs (1 to 4 atoms): 7 to 176 s each on 4 vCPUs (AMD EPYC).", "survey of the ways to fall apart, with the learned potential OrbMol-v2 (4 atoms): 30 s on 4 vCPUs (Intel Xeon).", "PBE0 single points without and with spin–orbit coupling, in the DFT code, 3 runs (2 to 4 atoms): 4 to 31 s each on 4 vCPUs (AMD EPYC).", "CCSD(T) in a triple-zeta basis, and MP2 in a quadruple-zeta one, in the DFT code, 2 runs (4 atoms): 146 to 222 s each on 8 vCPUs (AMD EPYC).", "CCSD(T) in a triple-zeta basis, and MP2 in a quadruple-zeta one, in the DFT code, 3 runs (1 to 3 atoms): 4 to 135 s each on 4 vCPUs (AMD EPYC, Intel Xeon)."]}